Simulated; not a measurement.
{"material": "Re(0001) on W₂C(111) (ζ-Fe₂N structure)", "family": "metal films on conducting carbides and nitrides", "design": {"metal": "Re(0001)", "substrate": "W2C(111)"}, "interface": "Re(0001) on W₂C(111) (ζ-Fe₂N structure)", "metal_structure": "hcp", "model": "A clean film on a clean face, at 0 K. It is strained to a common cell with at least six of its atoms to a layer, and never to a smaller one or a multiple of that, even where the two lattices match, so it usually meets the face at many different sites. The work of adhesion is the work to part them, or twice the metal's surface energy if that is less. The contact angle follows from it by the Young–Dupré equation.", "method": "r²SCAN+rVV10 with PAW at 450 eV, in the DFT code. The learned potential PET-MAD searched for the face's reconstruction and the film's placing, and DFT relaxed the lowest that it found, with the ceramic's lower half held and the film's outer layers rigid. There is no dipole correction. Each material's crystal and surface energy, and an insulator's band edges, were calculated once beforehand, and aren't among this design's timed runs.", "check_against_measurements": {"summary": "The work of adhesion was compared with published wetting, mostly read at second hand (Samsonov 1980, Xiao 1996, Nicholas 1998, Frage 2002, and others). Nearly all is of liquid drops, whose works were divided by 0.78, the median ratio of the liquids' measured tensions to the calculated surface energies. Only six pairs on these crystals were scored, too few for a verdict. Changes between Ag, Cu, Co and Ni on TiN were 0.89 J/m² off, against 1.68 for predicting none. The one change of substrate was 2.7 J/m² off, against a single doubtful angle for Co on ZrN, so the least change is supported only for a change of metal. On TiN and TiC, Ag, Cu, Co and Sn came out 0.5 to 1.2 J/m² too high. Pairs that reacted in the laboratory or were disputed were left out, though some are allowed here, such as Co on TiC. The angle was not scored, and the height is unchecked. Those six are all on the rock salt structure. Two that were found later, Cu on Mo₂C and Ag on Ti₂SnC, were missed by 0.1 and 0.2 J/m². The second was calculated to wet fully, so its value is just twice silver's surface energy. The other structures are unchecked, as are films of Sb, Bi and compounds.", "properties": {"work of adhesion": {"bar": "missed, with an error in a change of 1.30 J/m² where at most 0.45 was allowed, on 4 independent changes where 8 were needed", "least_change_taken_as_resolved": "1.5 J/m²"}}}, "work_of_adhesion_J_per_m2": 4.14, "work_to_part_J_per_m2": 4.14, "work_to_part_before_sides_relax_J_per_m2": 5.74, "work_to_part_by_PET_MAD_J_per_m2": 3.87, "given_back_as_sides_relax_J_per_m2": {"film": 1.11, "ceramic": 0.48}, "contact_angle_degrees": 73, "metal_surface_energy_J_per_m2": 3.21, "ceramic_surface_energy_mean_of_both_faces_J_per_m2": 3.06, "first_layer_above_highest_ceramic_atom_angstrom": 1.68, "first_layer_to_nearest_ceramic_atom": {"Re–W": {"least_angstrom": 2.5, "mean_angstrom": 2.68, "film_atoms": 15, "film_atoms_near_the_least": 12, "near_means_within_angstrom": 0.35}, "Re–C": {"least_angstrom": 2.14, "mean_angstrom": 2.97, "film_atoms": 15, "film_atoms_near_the_least": 5, "near_means_within_angstrom": 0.35}}, "in_the_top_angstrom_of_a_cell_of_the_bare_face": "3 W and 3 C", "area_angstrom2": 98.1, "film_principal_strains": [0.0314, -0.0332], "angle_as_laid_between_film_shortest_in_plane_bond_and_face_shortest_repeat_degrees": 0.0, "k_mesh": [3, 2, 1], "crystals": ["W₂C is indexed in Pbcn, with a = 4.710 Å, b = 6.064 Å, c = 5.195 Å, as DFT relaxed it. It started from the Materials Project's entry mp-2034, which PET-MAD relaxed first."], "structure_relaxed_by_PET_MAD": {"cell_angstrom": [[3.849, 6.997, 0.0], [-10.176, 6.997, 0.0], [0.0, 0.0, 27.651]], "elements": ["W", "W", "W", "W", "C", "C", "C", "C", "W", "W", "W", "W", "C", "C", "C", "C", "W", "W", "W", "W", "W", "W", "W", "W", "W", "W", "W", "W", "C", "C", "C", "C", "W", "W", "W", "W", "C", "C", "C", "C", "W", "W", "W", "W", "W", "W", "W", "W", "W", "W", "W", "W", "C", "C", "C", "C", "W", "W", "W", "W", "C", "C", "C", "C", "W", "W", "W", "W", "W", "W", "W", "W", "Re", "Re", "Re", "Re", "Re", "Re", "Re", "Re", "Re", "Re", "Re", "Re", "Re", "Re", "Re", "Re", "Re", "Re", "Re", "Re", "Re", "Re", "Re", "Re", "Re", "Re", "Re", "Re", "Re", "Re", "Re", "Re", "Re", "Re", "Re", "Re", "Re", "Re", "Re", "Re", "Re", "Re", "Re", "Re", "Re", "Re", "Re", "Re", "Re", "Re", "Re", "Re", "Re", "Re", "Re", "Re", "Re", "Re", "Re", "Re"], "positions_angstrom": [[0.336, 6.706, 5.623], [-6.677, 6.706, 5.623], [-7.534, 11.707, 5.773], [-4.371, 4.711, 5.773], [-7.973, 8.263, 5.622], [-0.96, 8.263, 5.622], [0.563, 4.571, 5.5], [-6.449, 4.571, 5.5], [-1.43, 4.457, 6.158], [-4.593, 11.454, 6.158], [0.819, 2.601, 6.373], [-2.344, 9.598, 6.373], [-6.062, 12.998, 6.308], [-2.898, 6.001, 6.308], [-4.443, 9.376, 6.342], [-1.279, 2.38, 6.342], [-6.515, 9.366, 6.717], [-3.351, 2.369, 6.717], [-4.382, 7.369, 6.924], [2.631, 7.369, 6.924], [-8.5, 7.06, 7.44], [-1.487, 7.06, 7.44], [0.806, 5.139, 7.73], [-6.206, 5.139, 7.73], [-6.546, 11.927, 8.267], [-3.382, 4.931, 8.267], [-1.152, 3.022, 8.517], [-4.316, 10.019, 8.517], [-6.398, 9.852, 8.732], [-3.234, 2.855, 8.732], [2.195, 6.405, 8.719], [-4.818, 6.405, 8.719], [-8.479, 9.723, 8.983], [-1.467, 9.723, 8.983], [-6.231, 7.821, 9.302], [0.782, 7.821, 9.302], [0.277, 4.201, 9.532], [-2.887, 11.198, 9.532], [-8.317, 7.7, 9.532], [-1.305, 7.7, 9.532], [-0.228, 0.561, 9.742], [-3.388, 7.563, 9.715], [-1.212, 5.623, 10.027], [-8.21, 5.628, 10.019], [1.769, 5.294, 10.541], [-5.247, 5.357, 10.532], [-6.256, 10.524, 10.766], [-3.066, 3.572, 10.691], [-0.202, 3.155, 11.256], [-3.394, 10.176, 11.221], [-8.158, 8.206, 11.62], [-1.113, 8.275, 11.516], [-0.101, 1.001, 11.714], [-3.224, 8.092, 11.692], [-0.1, 3.88, 13.378], [-3.169, 10.854, 13.2], [-5.324, 8.005, 11.915], [1.627, 7.902, 12.01], [-6.272, 13.04, 12.703], [-3.056, 6.113, 12.428], [-6.731, 9.362, 12.628], [0.28, 9.411, 12.484], [1.812, 5.894, 12.581], [-5.151, 6.03, 12.628], [-0.242, 5.913, 12.996], [-7.221, 5.856, 12.726], [1.972, 3.785, 12.972], [-4.933, 3.894, 12.96], [-5.196, 10.488, 13.453], [-2.153, 3.645, 13.299], [-0.077, 1.741, 13.623], [-2.882, 8.772, 13.613], [-11.213, 16.32, 15.535], [-12.973, 18.48, 15.188], [-5.465, 11.825, 15.629], [-6.911, 14.117, 15.546], [-8.46, 16.288, 15.55], [-9.997, 18.68, 15.309], [-11.513, 20.806, 14.617], [-4.246, 14.033, 14.888], [-5.401, 16.578, 15.73], [-7.101, 18.664, 15.438], [-8.603, 20.93, 15.316], [-14.279, 16.093, 15.776], [-2.824, 16.18, 15.452], [-4.239, 18.863, 15.353], [-9.724, 14.061, 15.457], [-9.861, 15.678, 17.761], [-11.415, 18.063, 17.575], [-14.148, 18.015, 17.69], [-5.528, 13.356, 17.726], [-7.055, 15.706, 17.737], [-8.644, 18.054, 17.609], [-10.183, 20.423, 17.385], [-12.912, 20.363, 17.165], [-4.252, 15.602, 17.742], [-5.821, 18.084, 17.757], [-7.298, 20.343, 17.63], [-12.603, 15.646, 17.721], [-11.725, 22.658, 17.863], [-3.019, 17.99, 17.639], [-8.345, 13.353, 17.709], [-11.304, 16.452, 19.926], [-12.826, 18.785, 19.926], [-5.454, 11.788, 19.926], [-6.976, 14.12, 19.926], [-8.499, 16.452, 19.926], [-10.021, 18.785, 19.926], [-11.543, 21.117, 19.926], [-4.172, 14.12, 19.926], [-5.694, 16.452, 19.926], [-7.216, 18.785, 19.926], [-8.738, 21.117, 19.926], [-14.109, 16.452, 19.926], [-2.888, 16.452, 19.926], [-4.411, 18.785, 19.926], [-9.782, 14.12, 19.926], [-9.861, 15.675, 22.151], [-11.384, 18.007, 22.151], [-14.188, 18.007, 22.151], [-5.534, 13.343, 22.151], [-7.056, 15.675, 22.151], [-8.578, 18.007, 22.151], [-10.1, 20.34, 22.151], [-12.906, 20.34, 22.151], [-4.251, 15.675, 22.151], [-5.773, 18.007, 22.151], [-7.296, 20.34, 22.151], [-12.666, 15.675, 22.151], [-11.623, 22.672, 22.151], [-2.968, 18.007, 22.151], [-8.339, 13.343, 22.151]]}, "structure_relaxed_by_DFT": {"cell_angstrom": [[3.849, 6.997, 0.0], [-10.176, 6.997, 0.0], [0.0, 0.0, 27.651]], "elements": ["W", "W", "W", "W", "C", "C", "C", "C", "W", "W", "W", "W", "C", "C", "C", "C", "W", "W", "W", "W", "W", "W", "W", "W", "W", "W", "W", "W", "C", "C", "C", "C", "W", "W", "W", "W", "C", "C", "C", "C", "W", "W", "W", "W", "W", "W", "W", "W", "W", "W", "W", "W", "C", "C", "C", "C", "W", "W", "W", "W", "C", "C", "C", "C", "W", "W", "W", "W", "W", "W", "W", "W", "Re", "Re", "Re", "Re", "Re", "Re", "Re", "Re", "Re", "Re", "Re", "Re", "Re", "Re", "Re", "Re", "Re", "Re", "Re", "Re", "Re", "Re", "Re", "Re", "Re", "Re", "Re", "Re", "Re", "Re", "Re", "Re", "Re", "Re", "Re", "Re", "Re", "Re", "Re", "Re", "Re", "Re", "Re", "Re", "Re", "Re", "Re", "Re", "Re", "Re", "Re", "Re", "Re", "Re", "Re", "Re", "Re", "Re", "Re", "Re"], "positions_angstrom": [[0.336, 6.706, 5.623], [-6.677, 6.706, 5.623], [-7.534, 11.707, 5.773], [-4.371, 4.711, 5.773], [-7.973, 8.263, 5.622], [-0.96, 8.263, 5.622], [0.563, 4.571, 5.5], [-6.449, 4.571, 5.5], [-1.43, 4.457, 6.158], [-4.593, 11.454, 6.158], [0.819, 2.601, 6.373], [-2.344, 9.598, 6.373], [-6.062, 12.998, 6.308], [-2.898, 6.001, 6.308], [-4.443, 9.376, 6.342], [-1.279, 2.38, 6.342], [-6.515, 9.366, 6.717], [-3.351, 2.369, 6.717], [-4.382, 7.369, 6.924], [2.631, 7.369, 6.924], [-8.5, 7.06, 7.44], [-1.487, 7.06, 7.44], [0.806, 5.139, 7.73], [-6.206, 5.139, 7.73], [-6.546, 11.927, 8.267], [-3.382, 4.931, 8.267], [-1.152, 3.022, 8.517], [-4.316, 10.019, 8.517], [-6.398, 9.852, 8.732], [-3.234, 2.855, 8.732], [2.195, 6.405, 8.719], [-4.818, 6.405, 8.719], [-8.479, 9.723, 8.983], [-1.467, 9.723, 8.983], [-6.231, 7.821, 9.302], [0.782, 7.821, 9.302], [0.277, 4.201, 9.532], [-2.887, 11.198, 9.532], [-8.317, 7.7, 9.532], [-1.305, 7.7, 9.532], [-0.237, 0.587, 9.714], [-3.371, 7.57, 9.692], [-1.164, 5.623, 10.091], [-8.202, 5.622, 10.032], [1.75, 5.3, 10.57], [-5.245, 5.357, 10.519], [-6.21, 10.557, 10.74], [-3.064, 3.617, 10.675], [-0.215, 3.189, 11.279], [-3.377, 10.18, 11.203], [-8.17, 8.18, 11.606], [-1.122, 8.25, 11.538], [-0.102, 1.013, 11.661], [-3.224, 8.093, 11.665], [-0.052, 3.835, 13.643], [-3.193, 10.87, 13.218], [-5.313, 8.007, 11.898], [1.617, 7.935, 12.017], [-6.261, 13.004, 12.598], [-3.089, 6.121, 12.428], [-6.719, 9.335, 12.614], [0.277, 9.435, 12.454], [1.842, 5.923, 12.731], [-5.16, 6.025, 12.598], [-0.234, 5.834, 12.791], [-7.229, 5.857, 12.71], [1.971, 3.723, 12.831], [-4.969, 3.86, 12.909], [-5.226, 10.531, 13.411], [-2.147, 3.664, 13.265], [-0.056, 1.704, 13.58], [-2.972, 8.811, 13.598], [-11.302, 16.436, 15.506], [-13.034, 18.578, 15.207], [-5.587, 11.891, 15.532], [-6.939, 14.202, 15.564], [-8.472, 16.391, 15.518], [-10.064, 18.76, 15.238], [-11.542, 20.901, 14.563], [-4.278, 14.083, 14.849], [-5.499, 16.833, 15.619], [-7.242, 18.855, 15.386], [-8.728, 21.043, 15.347], [-14.418, 16.194, 15.736], [-2.963, 16.299, 15.327], [-4.405, 19.144, 14.961], [-9.801, 14.21, 15.502], [-9.949, 15.856, 17.676], [-11.515, 18.205, 17.499], [-14.259, 18.16, 17.601], [-5.547, 13.472, 17.636], [-7.142, 15.858, 17.673], [-8.733, 18.216, 17.528], [-10.302, 20.566, 17.362], [-13.007, 20.529, 17.111], [-4.374, 15.742, 17.612], [-5.915, 18.245, 17.65], [-7.419, 20.529, 17.606], [-12.737, 15.803, 17.648], [-11.852, 22.8, 17.808], [-3.154, 18.134, 17.516], [-8.435, 13.507, 17.618], [-11.385, 16.592, 19.847], [-12.907, 18.925, 19.847], [-5.535, 11.928, 19.847], [-7.058, 14.26, 19.847], [-8.58, 16.592, 19.847], [-10.102, 18.925, 19.847], [-11.624, 21.257, 19.847], [-4.252, 14.26, 19.847], [-5.775, 16.592, 19.847], [-7.297, 18.925, 19.847], [-8.819, 21.257, 19.847], [-14.19, 16.592, 19.847], [-2.97, 16.592, 19.847], [-4.492, 18.925, 19.847], [-9.863, 14.26, 19.847], [-9.942, 15.815, 22.072], [-11.464, 18.147, 22.072], [-14.27, 18.147, 22.072], [-5.615, 13.483, 22.072], [-7.137, 15.815, 22.072], [-8.659, 18.147, 22.072], [-10.182, 20.48, 22.072], [-12.987, 20.48, 22.072], [-4.332, 15.815, 22.072], [-5.854, 18.147, 22.072], [-7.376, 20.48, 22.072], [-12.747, 15.815, 22.072], [-11.704, 22.812, 22.072], [-3.049, 18.147, 22.072], [-8.42, 13.483, 22.072]]}, "run_times": ["search of a film's placings with PET-MAD (132 atoms): 109 s on 16 vCPUs (AMD EPYC).", "r²SCAN+rVV10 relaxation of a slab, 5 runs (60 to 132 atoms): 30 to 926 s each on 16 vCPUs (AMD EPYC, Intel Xeon)."]}